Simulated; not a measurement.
{"formula": "C14H18Ag2I4N2", "space_group": "P-1", "property": "band gap", "method": {"name": "HSE06, without phonons or spin–orbit coupling, but for the values that name the coupling", "program": "dft", "known_error": "In our tests on 80 compounds of Cu or Ag, HSE06 missed the measured gap by 0.35 eV on average, and was usually too narrow."}, "notes": ["HSE06's band edges were sought on its k-mesh, at points where the ground state's bands lie at or near their edges, and where its own levels pointed to a narrower gap. So a place that symmetry doesn't fix is usually taken from those bands, and is only rough.", "The change that spin–orbit coupling makes to the gap is from HSE06 made self-consistent with it.", "Coordinates of k are in the reciprocal axes of the conventional cell."], "values": {"band_gap_eV": 2.53, "gap_type": "indirect", "valence_top_at": "Γ", "conduction_bottom_at": "zone-boundary point k = (0.5, 0, −0.5)", "least_direct_gap_eV": 2.71, "least_direct_gap_at": "near k = (0.25, −0.07, 0.37)", "band_gap_with_spin_orbit_eV": 2.3, "least_direct_gap_with_spin_orbit_eV": 2.51}, "structure": {"cell": {"a": 7.229, "b": 8.255, "c": 9.219, "alpha": 90.7, "beta": 92.15, "gamma": 107.62}, "sites": [["Ag", "2i", 0.2429, 0.0056, 0.0051], ["C", "2i", 0.1106, 0.3398, 0.2548], ["C", "2i", 0.1227, 0.3616, 0.4051], ["C", "2i", 0.2257, 0.4662, 0.1705], ["C", "2i", 0.2517, 0.5061, 0.4677], ["C", "2i", 0.3534, 0.6083, 0.2378], ["C", "2i", 0.4219, 0.9231, 0.4672], ["C", "2i", 0.4933, 0.2225, 0.5478], ["N", "2i", 0.3664, 0.6248, 0.3838], ["H", "2i", 0.0136, 0.2248, 0.2041], ["H", "2i", 0.0369, 0.2661, 0.4755], ["H", "2i", 0.2198, 0.4548, 0.0532], ["H", "2i", 0.2703, 0.5313, 0.5841], ["H", "2i", 0.2991, 0.8869, 0.5387], ["H", "2i", 0.3693, 0.9531, 0.3612], ["H", "2i", 0.3667, 0.1879, 0.6151], ["H", "2i", 0.4497, 0.7101, 0.1786], ["H", "2i", 0.451, 0.2578, 0.4408], ["I", "2i", 0.0525, 0.1764, 0.8066], ["I", "2i", 0.4096, 0.7737, 0.8593]], "relaxed_in": "r²SCAN+rVV10", "starting_structure": "a measured one from the Crystallography Open Database"}, "ground_state": {"method": "r²SCAN+rVV10", "program": "dft", "energy_above_hull_meV_per_atom": 146, "band_gap_eV": 1.76, "band_gap_with_spin_orbit_eV": 1.57, "magnetic_order": "none"}, "run_times": {"this_property": ["HSE06 single point with band energies (40 atoms, 24 k-points, bands at 5 k-points): 43 s on 32 vCPUs (AMD EPYC).", "HSE06 single point with band energies (40 atoms, 8 k-points, bands at 2 k-points): 42 s on 16 vCPUs (AMD EPYC).", "HSE06+SOC single point with band energies (40 atoms, 8 k-points, bands at 2 k-points): 2.5 min on 32 vCPUs (AMD EPYC).", "Together these used 1.9 vCPU-hours."]}}